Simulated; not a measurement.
{"formula": "Mg3Cu2Zn2P4", "space_group": "P-3m1", "property": "Seebeck coefficient against doping and temperature", "of": {"carriers": "holes"}, "method": {"name": "Boltzmann equation at a constant relaxation time, on HSE06's bands with spin–orbit coupling, as our own script fitted them to its levels and r²SCAN's", "program": "The DFT code and BoltzTraP2 26.3.1", "known_error": "In our tests on five undoped semimetals at 300 K, it had the wrong sign in two, and missed the measured coefficients by 8 to 79 μV/K, while it gave another, Fe₂VAl, a false gap of about 1 eV. In later tests with the DFT code on ScAs and WSi₂, whose bands overlap by over 1 eV, it had the right signs, and missed their small coefficients by up to 7 μV/K. Our only test on a doped crystal whose bands overlap by over 0.1 eV in r²SCAN was Cu₃SbSe₄, which is really a semiconductor, and there it missed measured coefficients by up to 370 μV/K."}, "notes": ["BoltzTraP2 interpolated the bands from 301 k-points that symmetry leaves distinct, and misses further points near the edges by about 2 meV.", "Each mass is that of one parabolic band with as many holes and the same conductivity or Seebeck coefficient. Those are of the holes alone, and count the undoped crystal's own among them.", "While one sign of carrier conducts, the coefficient depends on how the relaxation time changes with energy, and not on its length. The second set of values has scattering in proportion to the density of states, which in doped crystals missed measurements by more, nearly always falling short, and sometimes had the wrong sign.", "Doping only moves the Fermi level in the static crystal's bands, which is crude at 10²¹ per cm³. Phonon drag and polarons are left out, and whether the crystal can be so doped or so heated isn't calculated."], "caution": "Some of these results are doubtful; see the notes after them.", "values": {"net_doping_per_cm3": [1e+18, 1e+19, 1e+20, 1e+21], "seebeck_coefficient_microvolt_per_K": {"300 K": [77, 246, 104, null], "600 K": [3, 66, 143, null], "900 K": [-5, 17, 127, null]}, "seebeck_coefficient_with_scattering_by_density_of_states_microvolt_per_K": {"300 K": [130, 210, 107, null], "600 K": [73, 120, 144, null], "900 K": [71, 86, 132, null]}, "seebeck_coefficient_by_axis_microvolt_per_K": {"a": {"300 K": [145, 254, 104, null], "600 K": [70, 122, 146, null], "900 K": [60, 78, 144, null]}, "c": {"300 K": [-444, -248, 62, null], "600 K": [-342, -360, -231, null], "900 K": [-313, -322, -367, null]}}, "conductivity_over_relaxation_time_1e18_per_ohm_m_s": {"300 K": [0.3, 0.81, 7.7, null], "600 K": [2.5, 2.6, 8.4, null], "900 K": [6.1, 6.2, 9.8, null]}, "conductivity_over_relaxation_time_by_axis_1e18_per_ohm_m_s": {"a": {"300 K": [0.4, 1.2, 12, null], "600 K": [3.1, 3.4, 12, null], "900 K": [7.6, 7.8, 14, null]}, "c": {"300 K": [0.1, 0.037, 0.11, null], "600 K": [1.2, 0.9, 0.2, null], "900 K": [3.2, 2.8, 0.96, null]}}, "undoped_seebeck_coefficient_microvolt_per_K": {"300 K": -6, "600 K": -4, "900 K": -7}, "undoped_seebeck_coefficient_with_scattering_by_density_of_states_microvolt_per_K": {"300 K": 69, "600 K": 67, "900 K": 69}, "undoped_seebeck_coefficient_by_axis_microvolt_per_K": {"a": {"300 K": 70, "600 K": 63, "900 K": 57}, "c": {"300 K": -435, "600 K": -340, "900 K": -312}}, "undoped_conductivity_over_relaxation_time_1e18_per_ohm_m_s": {"300 K": 0.29, "600 K": 2.5, "900 K": 6.1}, "undoped_conductivity_over_relaxation_time_by_axis_1e18_per_ohm_m_s": {"a": {"300 K": 0.36, "600 K": 3.1, "900 K": 7.5}, "c": {"300 K": 0.13, "600 K": 1.2, "900 K": 3.2}}, "undoped_carriers_of_each_sign_per_cm3": {"300 K": 1.9e+18, "600 K": 1.6e+19, "900 K": 4e+19}, "fermi_level_below_the_valence_band_top_eV": {"300 K": [-0.05, 0.0, 0.1, null], "600 K": [-0.05, -0.03, 0.08, null], "900 K": [-0.04, -0.03, 0.07, null]}, "conductivity_mass_in_electron_masses": {"300 K": [0.37, 0.37, 0.37, null], "600 K": [0.36, 0.36, 0.35, null], "900 K": [0.35, 0.35, 0.35, null]}, "seebeck_mass_in_electron_masses": {"300 K": [0.82, 0.83, 0.81, null], "600 K": [0.74, 0.74, 0.67, null], "900 K": [0.63, 0.63, 0.59, null]}, "highest_power_factor_over_relaxation_time_1e10_W_per_m_K2_s": {"300 K": 8.5, "600 K": 17, "900 K": 22}, "doping_at_that_power_factor_per_cm3": {"300 K": 6e+19, "600 K": 1e+20, "900 K": 9e+20}, "seebeck_coefficient_at_that_power_factor_microvolt_per_K": {"300 K": 134, "600 K": 134, "900 K": 62}, "with_a_coefficient_of_at_least_100_microvolt_per_K": {"highest_power_factor_over_relaxation_time_1e10_W_per_m_K2_s": {"900 K": 22}, "doping_at_that_power_factor_per_cm3": {"900 K": 2e+20}, "seebeck_coefficient_at_that_power_factor_microvolt_per_K": {"900 K": 114}}, "gap_of_these_bands_eV": 0.13}, "structure": {"cell": {"a": 3.911, "c": 13.509}, "sites": [["Mg", "1a", 0, 0, 0], ["Mg", "2c", 0, 0, 0.2588], ["Cu", "2d", "1/3", "2/3", 0.1335], ["Zn", "2d", "1/3", "2/3", 0.5643], ["P", "2d", "1/3", "2/3", 0.3769], ["P", "2d", "1/3", "2/3", 0.8705]], "relaxed_in": "r²SCAN", "starting_structure": "a calculated one from the Open Quantum Materials Database"}, "ground_state": {"method": "r²SCAN", "program": "dft", "energy_above_hull_meV_per_atom": 27, "magnetic_order": "none"}, "notes_on_the_results": {"notes": ["The bands are r²SCAN's, corrected by a fit to HSE06's own levels at 37 k-points. Near the edges the fit misses a point that is left out of it by about 8 meV, on average.", "The bands have a gap of 0.13 eV, against an overlap of 0.15 eV in r²SCAN with spin–orbit coupling. A narrow gap or an overlap can change much with the method, and these results with it.", "Within 0.3 eV of their top, the valence bands have maxima at Γ (one valley) and at Γ (one valley, 0.03 eV lower).", "If the real crystal has a gap, even HSE06 may leave it too narrow or closed, since the structure was relaxed without one, which can move the bonds that set it.", "The undoped crystal's own electrons and holes change the coefficient by 10 μV/K or more up to 10¹⁹ per cm³ at 300 K, up to 10¹⁹ at 600 K and up to 10²⁰ at 900 K, and the second set's often at heavier doping and lower temperature too. Those values, of which some even have their sign reversed, hang on the gap, and on giving electrons and holes the same relaxation time.", "The undoped values hang on the gap, and the coefficient above all on the assumption that electrons and holes have the same relaxation time. At 300, 600 and 900 K the two sets disagree even in its sign, so the bands alone don't settle it.", "A null Seebeck coefficient at one doping is where the Fermi level would lie over 0.5 eV beyond the gap, which wasn't calculated.", "The values without an axis are for grains of all orientations side by side. It can conduct under 5% as well along c as it does at best, so the coefficient there is of little use, and a few carriers of the other sign can set it.", "The highest power factor is sought among the dopings of 10¹⁷ to 10²¹ per cm³ that give the coefficient the carriers' own sign, and leave the Fermi level within 0.5 eV of the gap. At 900 K it is still rising at one of those limits. At 900 K its coefficient is under 100 μV/K in size, so the carriers' own conduction of heat would leave a poor thermoelectric.", "The remaining notes are on the crystal's structure and ground state.", "The ground state's bands, in r²SCAN, touch or overlap only slightly, and that functional can close a real gap."]}, "run_times": {"this_property": ["r²SCAN+SOC single point with band energies, 6 runs (11 atoms, 324 k-points): from 6 s (bands at 7 k-points) to 47 s (bands at 126 k-points) on 16 vCPUs, summing to 2.6 min.", "Gaussian-process model of a hybrid's correction to the bands, 3 runs: 1 s each on 4 vCPUs (Intel Xeon), summing to 3 s.", "HSE06+SOC single point with band energies, 2 runs (11 atoms, 36 k-points, light settings): 76 s (bands at 18 k-points) and 2.0 min (bands at 12 k-points) on 16 vCPUs (AMD EPYC).", "BoltzTraP2, band interpolation and Boltzmann transport (11 atoms, 7 bands, 301 irreducible k-points): 10 s on 4 vCPUs (Intel Xeon).", "BoltzTraP2, band interpolation and search for valleys (11 atoms, 7 bands, 301 irreducible k-points): 9 s on 4 vCPUs (Intel Xeon).", "Together these used 96 vCPU-minutes."]}}